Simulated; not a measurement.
{"formula": "Sr2ZnBiAs", "space_group": "Cmc2_1", "property": "phonon spectrum", "method": {"name": "harmonic phonons by finite displacements in r²SCAN+rVV10", "program": "The DFT code for the forces and phonopy 4.13 for the interpolation, with our own scripts for the force constants and sums", "known_error": "In our tests of r²SCAN on insulators without moments, the highest optical frequency at Γ, without any longitudinal shift, was typically 1.3% from the measured one (91 crystals) and the entropy at 298 K 1.2% (62), with nine in ten within about 6 and 4%, but one soft polar mode was 30% too low."}, "notes": ["The force constants are from frozen waves at 6 distinct wavevectors, on a superlattice that is at least 8 Å across.", "The LO–TO splitting is from Born charges and ε∞ found by perturbation theory with r²SCAN.", "The optical frequencies at Γ are without the shift of the longitudinal modes.", "On a superlattice under 10 Å across the displacements may be off by 5% or more, since it has few of the long waves on which they rest.", "The sums over the modes are given whether or not the crystal survives to each temperature, and leave out anharmonicity and thermal expansion.", "An instability between the calculated wavevectors could be missed, as could a weak one to a uniform strain.", "The Debye temperature is that of a Debye spectrum with the same mean frequency, and can lie far from the usual one, which rests on the sound waves.", "The dispersion's lines are in the reciprocal axes of the conventional cell, and run from Γ up to the wave that doubles the primitive cell. A point with * is interpolated, which is least sure for the lowest branches, and can make a real mode imaginary. At ζ = 0 the longitudinal modes have their shift for that direction. On a superlattice under 10 Å across, a low mode with * can be off by half or more, as one was in our test of HfVGe.", "Wavevectors q are in the reciprocal axes of the conventional cell. After ≡ comes the shortest equivalent one.", "The vibrations are calculated without spin–orbit coupling, which can shift them with such heavy atoms.", "The remaining notes are on the crystal's structure and ground state.", "The ground state's two gaps alone don't show whether spin–orbit coupling has inverted the bands.", "Without spin–orbit coupling, the gap in r²SCAN+rVV10 of a compound of Pb, Bi or Po can be far wider than the real one, as it is in PbTe and Bi₂Te₃.", "With spin–orbit coupling a gap in r²SCAN+rVV10 is usually too narrow, unless the bands are inverted, so it needn't be nearer the real one than the gap without."], "caution": "The crystal's structure or ground state is in some doubt; see the notes after the results.", "values": {"has_imaginary_modes": false, "highest_frequency_cm-1": 240, "optical_frequencies_at_gamma_cm-1": [45, 46, 52, 62, 72, 75, 78, 80, 84, 89, 90, 94, 101, 105, 109, 126, 134, 137, 138, 141, 142, 149, 170, 171, 173, 226, 227], "highest_longitudinal_frequency_at_gamma_cm-1": 240, "frequencies_at_zone_boundary_cm-1": {"q = (1, 0, 0) ≡ (0, 1, 0)": [28, 35, 36, 41, 45, 54, 58, 62, 69, 74, 83, 86, 90, 90, 92, 94, 108, 116, 130, 136, 139, 140, 144, 149, 156, 170, 171, 175, 225, 232], "q = (0, 0, 1/2)": [39, 39, 39, 39, 52, 52, 66, 66, 74, 74, 83, 83, 93, 93, 94, 94, 115, 115, 128, 128, 136, 136, 145, 145, 160, 160, 171, 171, 236, 236], "q = (1, 0, 1/2) ≡ (0, 1, 1/2)": [41, 41, 45, 45, 51, 51, 62, 62, 72, 72, 84, 84, 94, 94, 99, 99, 115, 115, 124, 124, 142, 142, 145, 145, 155, 155, 171, 171, 236, 236], "q = (1/2, 1/2, 0)": [46, 52, 58, 61, 65, 67, 70, 72, 72, 76, 87, 98, 101, 103, 104, 109, 111, 114, 125, 128, 130, 133, 138, 144, 164, 172, 176, 179, 221, 222], "q = (1/2, 1/2, 1/2)": [51, 51, 55, 55, 61, 61, 71, 71, 78, 78, 99, 99, 104, 104, 108, 108, 119, 119, 122, 122, 130, 130, 142, 142, 165, 165, 179, 179, 220, 220]}, "dispersion_cm-1": {"(ζ, 0, 0)": {"ζ = 0": [0, 0, 0, 45, 46, 52, 62, 72, 75, 78, 80, 84, 89, 90, 95, 101, 105, 109, 126, 134, 137, 138, 141, 142, 163, 171, 173, 188, 226, 227], "ζ = 1/2*": [46, 53, 58, 63, 65, 65, 68, 71, 72, 77, 87, 98, 102, 103, 104, 109, 112, 113, 125, 128, 130, 133, 138, 144, 164, 172, 176, 179, 221, 222], "ζ = 1": [28, 35, 36, 41, 45, 54, 58, 62, 69, 74, 83, 86, 90, 90, 92, 94, 108, 116, 130, 136, 139, 140, 144, 149, 156, 170, 171, 175, 225, 232]}, "(0, ζ, 0)": {"ζ = 0": [0, 0, 0, 46, 46, 52, 62, 72, 76, 78, 80, 84, 90, 91, 94, 102, 105, 109, 134, 134, 137, 141, 142, 149, 156, 170, 171, 177, 226, 232], "ζ = 1/2*": [17, 20, 31, 42, 46, 49, 63, 65, 75, 78, 83, 83, 89, 89, 94, 96, 108, 113, 131, 136, 139, 140, 143, 149, 156, 170, 171, 176, 226, 232], "ζ = 1": [28, 35, 36, 41, 45, 54, 58, 62, 69, 74, 83, 86, 90, 90, 92, 94, 108, 116, 130, 136, 139, 140, 144, 149, 156, 170, 171, 175, 225, 232]}, "(0, 0, ζ)": {"ζ = 0": [0, 0, 0, 45, 47, 52, 63, 72, 75, 78, 82, 89, 90, 91, 94, 101, 107, 113, 126, 134, 137, 138, 141, 149, 152, 170, 171, 173, 227, 240], "ζ = 1/4*": [22, 22, 34, 47, 48, 49, 64, 72, 72, 76, 81, 87, 89, 91, 94, 100, 110, 118, 123, 134, 135, 138, 142, 148, 154, 168, 170, 171, 230, 239], "ζ = 1/2": [39, 39, 39, 39, 52, 52, 66, 66, 74, 74, 83, 83, 93, 93, 94, 94, 115, 115, 128, 128, 136, 136, 145, 145, 160, 160, 171, 171, 236, 236]}}, "density_of_states": {"bin_width_cm-1": 20, "percent_of_modes": [0, 2, 15, 16, 13, 15, 14, 7, 11, 1, 0, 7]}, "mean_frequency_cm-1": 111, "mean_frequency_by_element_cm-1": {"Sr": 104, "Zn": 135, "Bi": 75, "As": 137}, "debye_temperature_of_the_mean_frequency_K": 213, "widest_gap_cm-1": 32, "branch_groups": [{"branches": 28, "range_cm-1": [0, 188], "kinetic_energy_percent": {"Sr": 43, "Bi": 21, "As": 18, "Zn": 18}}, {"branches": 2, "range_cm-1": [220, 240], "kinetic_energy_percent": {"Zn": 55, "As": 41}}], "zero_point_energy_meV_per_atom": 20.6, "vibrational_free_energy_meV_per_atom": {"50 K": 19, "100 K": 12, "200 K": -16, "298 K": -56, "600 K": -222, "1000 K": -502}, "vibrational_entropy_J_per_K_mol_atoms": {"50 K": 7.5, "100 K": 18.8, "200 K": 34.1, "298 K": 43.6, "600 K": 60.8, "1000 K": 73.5}, "isochoric_heat_capacity_J_per_K_mol_atoms": {"50 K": 12.4, "100 K": 19.9, "200 K": 23.4, "298 K": 24.2, "600 K": 24.8, "1000 K": 24.9}, "isochoric_specific_heat_at_298_K_J_per_g_K": 0.231, "mean_on_site_force_constant_N_per_m": {"Sr": 61, "Zn": 85, "Bi": 86, "As": 94}, "rms_displacement_along_one_axis_at_298_K_Å": {"Sr": 0.112, "Zn": 0.124, "Bi": 0.104, "As": 0.1}, "rms_displacement_along_one_axis_at_0_K_Å": {"Sr": 0.046, "Zn": 0.051, "Bi": 0.036, "As": 0.044}, "rms_displacement_by_axis_at_298_K_Å": {"Sr": {"a": 0.108, "b": 0.107, "c": 0.121}, "Zn": {"a": 0.104, "b": 0.142, "c": 0.125}, "Bi": {"a": 0.097, "b": 0.105, "c": 0.11}, "As": {"a": 0.09, "b": 0.109, "c": 0.101}}}, "structure": {"cell": {"a": 4.458, "b": 18.652, "c": 7.344}, "sites": [["Sr", "4a", 0, 0.0098, 0], ["Sr", "4a", 0, 0.1928, 0.246], ["Zn", "4a", 0, 0.3733, 0.07], ["Bi", "4a", 0, 0.166, 0.7514], ["As", "4a", 0, 0.4284, 0.7709]], "relaxed_in": "r²SCAN+rVV10", "starting_structure": "a calculated one from the Open Quantum Materials Database"}, "ground_state": {"method": "r²SCAN+rVV10", "program": "dft", "energy_above_hull_meV_per_atom": 3, "magnetic_order": "none"}, "notes_on_the_results": {"notes": ["The zone's boundary is listed only where a wave doubles the cell. The softest mode there has 42% of its kinetic energy on Bi, 27% on Sr, 16% on As and 15% on Zn, and moves the atoms mostly along c.", "The remaining notes are on the crystal's structure and ground state.", "The crystal's relaxation moved far from the starting structure."]}, "run_times": {"this_property": ["r²SCAN+rVV10 single point, 81 runs: from 21 s (10 atoms, 256 k-points) to 67 s (20 atoms, 128 k-points) on 16 vCPUs (AMD EPYC), summing to 63 min.", "r²SCAN DFPT permittivity and Born charges with their ground state (10 atoms, 120 k-points, 640-point k-mesh for the density and further k-points of its own for the field's response): 5.1 min on 16 vCPUs (AMD EPYC).", "phonopy, phonon spectrum and thermal properties from given force constants (10 atoms): 2 s on 4 vCPUs (AMD EPYC).", "phonopy, phonon density of states from given force constants (10 atoms): 2 s on 4 vCPUs (AMD EPYC).", "phonopy, phonon dispersion from given force constants (10 atoms): 1 s on 4 vCPUs (AMD EPYC).", "Together these used 18 vCPU-hours."]}}